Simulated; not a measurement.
{"formula": "KPO2NH", "space_group": "R-3", "property": "lattice thermal conductivity", "of": {"temperature_K": 600}, "method": {"name": "the phonons' Boltzmann equation with three-phonon, four-phonon and isotope scattering, and wave-like tunnelling between branches, on forces from r²SCAN", "program": "The DFT code, phono3py 4.13 and FourPhonon 1.3, with our own scripts for the force constants", "known_error": "In our tests near 300 K, some in PBEsol, crystals that were too anharmonic for this method or had imaginary modes came out at 0.3 to 4 times the measured value."}, "notes": ["The crystal is taken as perfectly ordered, and any mixing of its elements on one kind of site, as in a solid solution, would usually lower the conductivity, and greatly if their masses differ widely.", "An element's sites are numbered in the order in which the structure lists them.", "Wavevectors q are in the reciprocal axes of the conventional cell.", "The remaining notes are on the crystal's structure and ground state.", "The gap in r²SCAN is typically 20 to 30% too narrow, by our tests."], "caution": "Some of these results are doubtful; see the notes after them.", "values": {"conductivity_W_per_m_K": null}, "structure": {"cell": {"a": 12.641, "c": 10.174}, "sites": [["K", "18f", 0.0376, 0.2636, 0.0902], ["P", "18f", 0.0229, 0.1472, 0.6976], ["O", "18f", 0.029, 0.1749, 0.8411], ["O", "18f", 0.0392, 0.2437, 0.6], ["N", "18f", 0.0211, 0.1332, 0.3379], ["H", "18f", 0.0284, 0.1696, 0.43]], "relaxed_in": "r²SCAN", "starting_structure": "a calculated one from the Materials Project"}, "ground_state": {"method": "r²SCAN", "program": "dft", "energy_above_hull_meV_per_atom": 0, "magnetic_order": "none"}, "notes_on_the_results": {"notes": ["The conductivity isn't settled, since the calculation gives its phonons a mean width of 9.8% of their frequencies, which is too wide for the method, whose limit is 8%. That width may be the method's error, since the crystal has stiff bonds, with phonons up to 3323 cm⁻¹, and where such bonds swing, as in a molecular ion, this method can overstate four-phonon scattering. Without four-phonon scattering, whose calculated rates are unsure once they are so high, the mean width would be 3.7%. The fitted force constants give no imaginary phonon.", "The solution itself came to 0.78 W/(m K), as a mean over directions. That and the figures below may be far off, and count as no values. In our tests, crystals that were too anharmonic mostly came out at 0.4 to 0.9 times their measured conductivities, but CuI at 4 times. The force constants were fitted to the forces in 48 randomly displaced supercells, with Born charges found by perturbation theory with r²SCAN.", "By direction, the solution came to 0.67 W/(m K) in the plane of a and b, and 1.01 along c.", "The heat capacity is 2.52 MJ/(m³ K). In displacements as large as classical thermal motion's, the cubic forces are 21% of the harmonic ones. The strongest bonds set that figure, which says little of a loosely held atom. Over all the modes, most of which carry little heat, the phonons' widths are on average 9.8% of their frequencies, and would be 3.7% without four-phonon scattering. Four-phonon collisions make 24% of the scattering of those that carry the heat.", "Half of the heat is carried by phonons below 48 cm⁻¹, and nine tenths below 124, in a spectrum that reaches 3323 and whose widest gap runs from 1367 to 3263. Half is carried by free paths of over 3.3 nm, in modes that hold 0.55% of the heat capacity. Half is carried by phonons that are faster than 2.6 km/s, and half by those that live longer than 1.2 ps. These medians follow whichever modes still carry the heat, so more scattering can raise them.", "By frequency, in steps of 50 cm⁻¹ from zero, the shares of the heat are 55, 30, 8, 2, 0, 0, 0 and 0%, with 5% above 400. By branch, counted from the lowest at each wavevector, the first 6 carry 23, 29, 25, 2, 2 and 1%, and the other 102 together 18%.", "These are the 8 modes with the largest shares of the heat on this mesh of 135 wavevectors, each with its number of equivalent wavevectors, its frequency, speed and lifetime, and their joint share: branch 3 at q = (1/3, 0, 0), ×6, 49 cm⁻¹, 4.3 km/s, 2.1 ps, 11.2%; branch 2 at q = (1/3, 0, 0), ×6, 29 cm⁻¹, 2.9 km/s, 2.4 ps, 5.8%; branch 1 at q = (0, 1/3, 1/5), ×6, 35 cm⁻¹, 2.8 km/s, 3.0 ps, 5.6%; branch 3 at q = (0, 0, 1/5), ×2, 35 cm⁻¹, 5.2 km/s, 3.0 ps, 4.8%; branch 2 at q = (0, 1/3, 1/5), ×6, 36 cm⁻¹, 2.8 km/s, 2.6 ps, 4.7%; branch 3 at q = (0, 1/3, 1/5), ×6, 54 cm⁻¹, 3.7 km/s, 1.1 ps, 3.4%; branch 1 at q = (1/3, 0, 0), ×6, 26 cm⁻¹, 2.4 km/s, 1.8 ps, 3.2%; branch 2 at q = (1/3, 0, 1/5), ×6, 34 cm⁻¹, 2.8 km/s, 1.7 ps, 3.0%. The modes nearest Γ also stand for the longer waves that the mesh misses, so their shares, and those of the lowest frequencies, depend on the mesh. The four-phonon rates are sampled at random, so the lifetime and share of a mode that is scattered mostly that way can be far off.", "It would be 17% higher without four-phonon scattering, the same with one isotope of each element, and the same by relaxation times. Tunnelling between modes gives 65% of it, or 0.51 W/(m K), which is left out of the shares of the heat above. Our own correction for the longest sound waves, which phono3py's mesh samples poorly, gives 7% of the conductivity. In grains of 100 nm, whose walls scatter every phonon, it is 0.76 W/(m K), or 97% as much. That includes 0.51 W/(m K) of tunnelling, which was calculated again with the walls' scattering added to the modes' widths. Of the heat in those grains, tunnelling aside, half is carried below 48 cm⁻¹ and nine tenths below 128, and the lowest three branches carry 76%. With tunnelling, the conductivity within such a grain is 0.65 W/(m K) along a, 0.65 along b and 0.99 along c. Tunnelling isn't calculated again for the mean values without four-phonon scattering and with one isotope of each element, but is held at 0.51 W/(m K).", "By the fitted force constants, the lowest optical mode at Γ is 74 cm⁻¹, with 55% of its kinetic energy on O (38% on O1 and 16% on O2), 25% on P and 13% on K; and the lowest mode of the waves that double the cell, at q = (1/2, 0, 1/2), is 52 cm⁻¹, moving the atoms mostly perpendicular to c, with 41% of its kinetic energy on O (30% on O1 and 11% on O2), 25% on P and 25% on K. A mode can be low because its atoms are heavy, so these shares needn't show which atom is held most loosely.", "At 600 K its phonons are strongly damped. Heat then also shifts their frequencies, which is left out, and can change the value by a third or more. The widths and the four-phonon share may be too high, and the conductivity too low, since the crystal has stiff bonds, with phonons up to 3323 cm⁻¹, and where such bonds swing, as in a molecular ion, this method can overstate four-phonon scattering. Hydrogen's zero-point motion is large, and its effect on the force constants is left out. In our test, r²SCAN gave LiH 1.5 times its measured conductivity, and NaH 3 times a pressed pellet's.", "A separate calculation of its harmonic spectrum, by frozen waves, found no imaginary mode at its own wavevectors."]}, "run_times": {"this_property": ["Drawing of randomly displaced supercells: 3 s on 4 vCPUs (AMD EPYC).", "r²SCAN single point, 52 runs: from 7 s (108 atoms, 2 k-points) to 47 s (180 atoms, 2×2×2 k-mesh) on 16 vCPUs, summing to 14 min.", "r²SCAN DFPT permittivity and Born charges with their ground state (36 atoms, 3×3×3 k-mesh, further k-points of its own for the field's response): 20 s on 16 vCPUs (AMD EPYC).", "phono3py and FourPhonon, phonon Boltzmann transport with three-phonon scattering and randomly sampled four-phonon processes, after a fit of force constants to given forces (36 atoms, 135 three-phonon q-points): 10 min on 16 vCPUs (AMD EPYC).", "Together these used 6.6 vCPU-hours."]}}